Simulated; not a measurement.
{"formula": "NbO2", "space_group": "I4_1/a", "property": "relaxed structure and ground state", "method": {"name": "rev-vdW-DF2", "program": "VASP 6.6.1", "in_general": "The crystal is relaxed with density functional theory in VASP, a plane-wave PAW code, using rev-vdW-DF2, a nonlocal van der Waals functional, with spin. DFT starts from a learned potential's guess (PET-MAD or PET-OMat) where that lies near the starting structure, and from the starting structure too where the guess goes far. A few collinear magnetic orders are tried wherever a moment survives, and the relaxation keeps the starting symmetry unless such an order lowers it. All this is at 0 K, for perfectly ordered crystals, without zero-point energy, spin–orbit coupling or a Hubbard U. VASP gives the energies, forces and stresses, and our own optimiser moves the atoms and the cell, with the stress corrected for the finite cutoff."}, "values": {"volume_Å3_per_atom": 11.8, "density_g_per_cm3": 5.86, "formation_energy_eV_per_atom": -2.71, "band_gap_eV": 0.43, "least_direct_gap_eV": 0.57, "magnetic_order": "none"}, "structure": {"origin_choice": 2, "cell": {"a": 13.711, "c": 6.028}, "sites": [["Nb", "16f", 0.1134, 0.1235, 0.4742], ["Nb", "16f", 0.125, 0.3834, 0.2212], ["O", "16f", 0.0131, 0.3736, -0.0146], ["O", "16f", 0.0271, 0.3763, 0.5056], ["O", "16f", 0.1248, 0.0237, 0.7484], ["O", "16f", 0.1254, 0.0127, 0.257]], "relaxed_in": "rev-vdW-DF2", "starting_structure": "a measured one from the Crystallography Open Database", "before_relaxation": {"space_group": "I4_1/a", "origin_choice": 2, "cell": {"a": 13.7, "c": 5.987}, "sites": [["Nb", "16f", 0.118, 0.125, 0.483], ["Nb", "16f", 0.125, 0.383, 0.234], ["O", "16f", 0.014, 0.37, 0.001], ["O", "16f", 0.029, 0.375, 0.501], ["O", "16f", 0.124, 0.03, 0.743], ["O", "16f", 0.132, 0.016, 0.253]]}}, "measured": ["Measured at an unlisted temperature: a = 13.700 Å and c = 5.987 Å (Arkiv foer Kemi 19, 435, 1962; COD 1538349). The relaxed volume is 0.8% larger. In the measured cell, the relaxed fractional coordinates put every atom within 0.11 Å of its measured place."], "notes_on_the_results": {"notes": ["Relaxed NbO₂: space group I4_1/a, 48 atoms in the primitive cell, 11.80 Å³ per atom, 5.86 g/cm³", "Neighbours: Nb1 has 6 O at 1.94 to 2.15 Å and 1 Nb at 2.70 Å [NbO₆ octahedron, uneven bonds, angles 79 to 100°]. Nb2 has 6 O at 1.93 to 2.19 Å and 1 Nb at 2.70 Å [NbO₆ octahedron, uneven bonds, angles 77 to 97°]. O1 has 3 Nb (1 at 2.01, 1 at 2.03 and 1 at 2.10 Å). O2 has 3 Nb (1 at 1.94, 1 at 2.13 and 1 at 2.18 Å). O3 has 3 Nb (1 at 1.93, 1 at 2.15 and 1 at 2.19 Å). O4 has 3 Nb (1 at 2.01, 1 at 2.06 and 1 at 2.07 Å).", "Formation energy: −2.710 eV per atom, from bcc Nb (space group Im-3m) and O₂ molecules.", "Magnetism: no moments. No lower state came from starting with parallel or opposed spins.", "Band gap (rev-vdW-DF2): 0.43 eV, indirect, from a point near k = (0, 0, 0.5) to Γ. The least direct gap is 0.57 eV, at Γ. Here k is in the reciprocal axes of the conventional cell."]}, "run_times": {"this_calculation": ["The learned potential PET-MAD, first guess at the structure, which DFT may not use (48 atoms): 16 s on 4 vCPUs (Intel Xeon).", "VASP, rev-vdW-DF2 single point, 5 runs (48 atoms): from 5.1 min (3×3×3 k-mesh, spin-polarised, light settings) to 17 min (96 k-points) on 32 vCPUs, summing to 45 min.", "The learned potential PET-OMat, finite-difference Hessian to precondition DFT's relaxation (48 atoms): 11 s on 4 vCPUs (Intel Xeon).", "VASP, rev-vdW-DF2 relaxation (48 atoms, 24 k-points, 5 steps): 18 min on 32 vCPUs (AMD EPYC).", "VASP, rev-vdW-DF2 single point with band energies (48 atoms, 45 k-points, bands at 52 k-points): 43 min on 32 vCPUs (AMD EPYC).", "Together these used 57 vCPU-hours."]}}